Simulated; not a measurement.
{"formula": "PbCrO4", "space_group": "P2_1/c", "property": "the elastic constants, and the bulk, shear and Young's moduli", "method": {"name": "small strains, starting from the crystal as relaxed in LDA", "program": "our DFT code", "run_in": "LDA", "as_run": ["Our DFT code strained the relaxed crystal, in LDA."], "in_general": "The cell is strained slightly along each independent direction, its atoms are relaxed, and the elastic constants are read from the stresses, in the ground state's own method and magnetic order. The moduli are Hill's means for a dense polycrystal at 0 K. They say how a perfect crystal gives at first, and nothing of when it yields or breaks. Our DFT code, VASP or ABINIT gives the forces and stresses, and our own scripts fit the constants to them. Outside our DFT code they also relax the atoms, and they correct VASP's stress for its cutoff."}, "notes": ["Our DFT code strained the relaxed crystal, in LDA."], "values": {"bulk_modulus_in_GPa": 61, "shear_modulus_in_GPa": 25, "Young's_modulus_in_GPa": 65}, "structure": {"cell": {"a": 6.659, "b": 7.284, "c": 8.539, "beta": 127.24}, "sites": [["Pb", "4e", 0.1734, 0.1462, 0.2763], ["Cr", "4e", 0.322, 0.6656, 0.2019], ["O", "4e", 0.1382, 0.6536, 0.6241], ["O", "4e", 0.1965, 0.5072, 0.2543], ["O", "4e", 0.3453, 0.5993, 0.0296], ["O", "4e", 0.3904, 0.2159, 0.1111]], "relaxed_in": "LDA", "starting_structure": "a measured one from the Crystallography Open Database"}, "notes_on_the_results": {"notes": ["Elastic constants in GPa (atoms relaxed under strains of about 1%, x along a and y in the plane of a and b): C₁₁ = 133, C₁₂ = 28.9, C₁₃ = 39.9, C₂₂ = 112, C₂₃ = 40.5, C₃₃ = 95.0, C₄₄ = 29.0, C₅₅ = 14.5, C₆₆ = 18.6, C₁₅ = 2.1, C₂₅ = −7.7, C₃₅ = −3.1, C₄₆ = −9.0.", "A polycrystal, by Hill's mean: bulk modulus 61.5 GPa, shear modulus 24.7 GPa, Young's modulus 65.3 GPa, Poisson's ratio 0.32."]}, "run_times": {"this_calculation": ["Our DFT code, LDA relaxation in a fixed cell for the elastic constants, 9 runs (24 atoms, 60 k-points): from 9 s (3 steps) to 88 s (7 steps) on 16 vCPUs, summing to 4.8 min."]}}